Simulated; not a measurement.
{"formula": "Y6In5Al", "space_group": "Cmmm", "property": "electric field gradients and quadrupole couplings", "method": {"name": "r²SCAN", "program": "dft", "known_error": "In our tests on 74 crystals, 83 quadrupole couplings of various elements lay typically 10% from the measured ones, and within 25% four times in five, though small ones can be far off."}, "notes": ["The gradients are for atoms at rest. Vzz is the tensor's principal value of largest size. A coupling is the size of eQVzz/h, for the isotope's tabulated quadrupole moment Q (Stone, IAEA, INDC(NDS)-0833, 2021). A site's number counts its element's sites in the structure's order.", "Spin–orbit coupling is left out, which can move the gradients at and beside In. In our tests it moved some heavy elements' by next to nothing, and Bi's in Bi₂Se₃ by over half."], "caution": "Some of these results are doubtful; see the notes after them.", "structure": {"cell": {"a": 5.278, "b": 15.831, "c": 7.459}, "sites": [["Y", "4k", 0, 0, 0.2545], ["Y", "8n", 0, 0.3358, 0.2522], ["In", "2b", 0.5, 0, 0], ["In", "4i", 0, 0.1678, 0], ["In", "4j", 0, 0.1679, 0.5], ["Al", "2c", 0.5, 0, 0.5]], "relaxed_in": "r²SCAN", "starting_structure": "a calculated one from the Alexandria database"}, "values": {"sites": {"Y1": {"Vzz_1e21_V_per_m2": 0.41, "asymmetry": 0.73}, "Y2": {"Vzz_1e21_V_per_m2": -0.25, "asymmetry": 0.46}, "In1": {"Vzz_1e21_V_per_m2": -1.07, "asymmetry": 0.1, "isotope": "115In", "quadrupole_coupling_size_MHz": 19.9, "highest_NQR_line_MHz": 3.32}, "In2": {"Vzz_1e21_V_per_m2": 0.45, "asymmetry": 0.52, "isotope": "115In", "quadrupole_coupling_size_MHz": 8.38, "highest_NQR_line_MHz": 1.36}, "In3": {"Vzz_1e21_V_per_m2": null}, "Al": {"Vzz_1e21_V_per_m2": -0.03}}}, "ground_state": {"method": "r²SCAN", "program": "dft", "energy_above_hull_meV_per_atom": 41, "magnetic_order": "none"}, "notes_on_the_results": {"notes": ["In 10²¹ V/m², Vzz comes out as −0.11 (asymmetry 0.02) at In3. That isn't given as a value, since it changes much with the k-points.", "At Al, a coarser mesh of k-points changes the gradient by 92%.", "By Löwdin's projections, Al's p orbital along the axis of Vzz holds 0.77 electrons, and the two across it 0.77 each on average. These counts move charge from anions to cations, so they compare only between sites with like neighbours, and to about 0.03 electron. In our tests an imbalance of under 0.2 electron followed the gradient poorly.", "At Y1, Y2, In1 and In2, a coarser mesh of k-points may change the gradient by up to a quarter, or by 0.04 × 10²¹ V/m² where it is small.", "At Al the asymmetry comes out as 0.94, with Vzz along b, and 27Al's coupling and highest NQR line as 0.099 and 0.026 MHz. Only Vzz is given as a value, and it shows only that the gradient is near zero, since in a metal so small a one may be mostly the k-mesh's noise.", "Where the asymmetry is near 1, Vzz's sign and axis say little."]}, "run_times": {"this_property": ["r²SCAN single point with electric field gradients, 2 runs (12 atoms): 12 s (320 k-points) and 17 s (576 k-points) on 16 vCPUs (AMD EPYC).", "r²SCAN single point (12 atoms, 320 k-points): 16 s on 16 vCPUs (AMD EPYC).", "Together these used 12 vCPU-minutes."]}}